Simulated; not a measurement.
{"formula": "ZnInGaO4", "space_group": "R3m", "property": "point defect", "of": {"defect": "Sc on Ga's site"}, "method": {"name": "DD-RSH-CAM supercell at one k-point, with the atoms relaxed from where r²SCAN left them after a search in PBEsol, and corrected for its size, with r²SCAN's changes of energy in a larger supercell of 175 atoms", "program": "VASP 6.6.1, with our DFT code for the band gap and the permittivities, and pydefect 0.10.1 for the correction", "known_error": "This sort of defect wasn't checked systematically, but donors' levels deeper than 0.1 eV were 0.4 eV from measured ones on average, and anion vacancies' 0.2 eV; those tests had no larger supercell and no relaxation in the hybrid. This method failed a later check on 3d metals on a host atom's site, though it would have passed without the cases in Ge. It missed 4 of 13 measured levels, and we allowed at most a fifth. With each missed one put at a band edge, it was off by 27% of the gap on average, and a guess of mid-gap by 28%. That leaves out 32 more, which it hadn't settled or hadn't been run for. Of the 8 in hosts other than Ge it missed 1, and was off by 19%, against that guess's 23%."}, "notes": ["Charges from +2 to −2 were calculated, in a supercell of 63 atoms whose images lie 9.9 Å apart. There, at one mean-value k-point, away from Γ, VASP relaxed 22 defect structures with PBEsol, and then, with r²SCAN, the best at each charge that the defect held. A relaxation stops, often at its first step in the second functional, once it is predicted to gain under 4 meV more in the first or 8 meV in the second, and that gain is counted. One that runs out of steps may have up to 50 meV left. The size correction (after Kumagai and Oba) uses a static permittivity of 9.4 to 13.0 by axis.", "Where Sc has a partly filled d or f shell, its levels are less sure, since its starting structures and spins come from semilocal functionals, and a hybrid too can misplace such a shell.", "An electron that might trap itself beside it wasn't sought. This Sc has no valence electron left to give once the defect's charge is 0, so at +2 the further holes are on the host's atoms. Only the nearest neighbours are listed, so longer bonds may be left out.", "In our tests on nine oxides of Zn, Cd or main-group metals, DD-RSH-CAM's gap was always wider than the measured one, by 0.7 eV on average. So this gap may be too wide, and levels may lie nearer one edge or both than is given.", "The remaining notes are on the crystal's structure and ground state.", "The gap of an oxide of Zn, Cd, In or tetravalent Sn in r²SCAN is often half the real one."], "caution": "Some of these results are doubtful; see the notes after them.", "values": {"host_band_gap_eV": 4.47, "stable_charges": null, "transition_levels": [{"charges": "+2/+1", "above_valence_band_eV": null, "below_conduction_band_eV": null}, {"charges": "+1/0", "above_valence_band_eV": null, "below_conduction_band_eV": null}]}, "structure": {"cell": {"a": 3.311, "c": 25.764}, "sites": [["Zn", "3a", 0, 0, 0], ["In", "3a", 0, 0, 0.2157], ["Ga", "3a", 0, 0, 0.4316], ["O", "3a", 0, 0, 0.0977], ["O", "3a", 0, 0, 0.3553], ["O", "3a", 0, 0, 0.5074], ["O", "3a", 0, 0, 0.9235]], "relaxed_in": "r²SCAN", "starting_structure": "a calculated one from the Materials Project"}, "ground_state": {"method": "r²SCAN", "program": "our DFT code", "energy_above_hull_meV_per_atom": 22, "magnetic_order": "none"}, "notes_on_the_results": {"notes": ["VASP then relaxed the perfect cell and three of the defect's structures in DD-RSH-CAM, on the same lattice. The perfect cell's atoms moved by up to 0.02 Å, which gained 0.05 eV, and the defect's structures were given the same moves beforehand. The valence-band top is the perfect cell's highest level, moved by r²SCAN's step from its k-point to the true top. The gap of 4.47 eV is DD-RSH-CAM's by our DFT code on r²SCAN's structure, plus the 0.05 eV by which relaxing widened it at the cell's k-point. DD-RSH-CAM's share of exact exchange falls from 100% at short range to 24% at long range, which is the inverse of the crystal's electronic permittivity, and is half way between at 0.3 Å.", "The study in r²SCAN has these doubts. A hole traps itself beside it by 0.23 eV, and in the perfect crystal by perhaps 0.25 eV, so the defect hardly binds it, and the energy and levels at a charge of +1 aren't counted. The hybrid started only from its structures, so a level beside a charge of +1 isn't settled here either.", "With r²SCAN, VASP also relaxed the states that are stable or nearly so in a larger supercell, of 175 atoms whose images lie 12.8 Å apart, and corrected them likewise. That changed their energies by +0.03 eV at +1 and −0.02 eV at 0. DD-RSH-CAM wasn't run in that cell, and its energies at those charges are given the same changes.", "As the Fermi level rises through the gap, the defect's charge seems to go from +2 to +1, then 0. (+2/+1) isn't settled, and came out 0.64 eV above the valence-band top and 3.83 eV below the conduction-band bottom. (+1/0) isn't settled, and came out 0.86 eV above the valence-band top and 3.61 eV below the conduction-band bottom. No negative state was found to be stable in the gap.", "Counting from the valence-band top, the study from r²SCAN's energies, in HSE06's gap of 3.0 eV, has (+1/0) at 0.22 eV. That puts (+1/0) 2.78 eV below HSE06's conduction-band bottom. That study's energy at a charge of +1 isn't plain r²SCAN's, whose self-interaction tends to spread a carrier. The trapped hole's energy is taken from its orbital, as calculated in the same structure without that carrier. Not all of that study's levels are settled.", "At a charge of 0, it has 5 O at 1.99 to 2.06 Å, where Ga had 5 O at 1.91 to 1.96 Å. At a charge of +1, with one unpaired electron and 71% of the atoms' spin on one O, it has 5 O at 2.00 to 2.10 Å, where Ga had 5 O at 1.91 to 1.96 Å. At a charge of +2, it has 5 O at 1.93 to 2.09 Å, where Ga had 5 O at 1.91 to 1.96 Å, and lies 0.3 Å off the site, and one O atom has moved 1.2 Å off its site, and two O have formed a bond of 1.46 Å.", "The defect's own relaxation in DD-RSH-CAM gained 0.08 eV at +2, 0.39 eV at +1 and 0.01 eV at 0.", "The following capture's numbers are only for information, and aren't settled, since its level isn't. At a charge of +1 the defect can capture an electron from the conduction-band bottom, which frees 3.61 eV. The atoms then move, by 2.9 amu^½ Å in mass-weighted distance, and give 1.11 eV to phonons, so the emission peaks at 2.50 eV. Of that relaxation, 0.27 eV is the correction for the cell's size, mostly for the ions' polarisation beyond it. The motion and its forces are only those within the cell. By the forces that set off that motion, the phonons' mean energy is 45 meV, and so the Huang–Rhys factor is 24. That makes the band 0.53 eV wide at half its height in the cold, and 0.63 eV at 300 K. The two states' parabolas cross 1.4 eV up, which is the classical barrier to capture without light. Any error in DD-RSH-CAM's gap passes into these energies.", "The functionals r²SCAN and HSE06 agree that this defect stays neutral, with no donor or acceptor level. Further charges may be stable in HSE06. The defect has no settled list of charges in DD-RSH-CAM. No level has a value in two of them. These results aren't independent: each hybrid starts from r²SCAN's structures and spins and tries no other charge, and r²SCAN takes HSE06's band edges.", "Across a series of dopants on Ga's site in this crystal, r²SCAN and HSE06 agree on the trend of the levels that both give as values. Among 9 dopants, 36 pairs of those levels have the same charges and lie at least 5% of the gap apart in some functional, and both put 36 of these pairs in the same order. That leaves out any level that one of them doesn't settle, on which they may agree less. On whether a dopant can turn positive, negative, both or neither anywhere in the gap, they agree for 14 of the 14 whose stable charges both give. DD-RSH-CAM has too few of those levels to be compared."]}, "run_times": {"this_property": ["Our DFT code, r²SCAN DFPT permittivity and Born charges with their ground state (7 atoms, 256 k-points, further k-points of its own for the field's response): 12 s on 16 vCPUs (AMD EPYC).", "Our DFT code, RPA@r²SCAN dielectric matrix at one q-point with its ground state (7 atoms, 16 k-points, 732 empty bands, 150 eV screening cutoff): 9 s on 4 vCPUs (AMD EPYC).", "Our DFT code, DD-RSH-CAM single point (7 atoms, 121 k-points): 15 s on 16 vCPUs (AMD EPYC).", "Our DFT code, DD-RSH-CAM's screened stand-in single point with band energies (7 atoms, 121 k-points, bands at 3 k-points): 36 s on 16 vCPUs (AMD EPYC).", "Our DFT code, r²SCAN single point (7 atoms, 121 k-points): 4 s on 4 vCPUs (AMD EPYC).", "Our DFT code, HSE06 single point with band energies (7 atoms, 121 k-points, bands at 3 k-points): 31 s on 16 vCPUs (AMD EPYC).", "Our DFT code, r²SCAN single point with band energies (7 atoms, 432 k-points, bands at 4 k-points): 5 s on 4 vCPUs (AMD EPYC).", "Our DFT code, r²SCAN DFPT Γ-point phonons, permittivity and Born charges with their ground state (7 atoms, 256 k-points, further k-points of its own for the field's response): 15 s on 16 vCPUs (AMD EPYC).", "pydefect, finite-size charge corrections, 29 runs: 2 to 5 s each on 4 vCPUs (Intel Xeon), summing to 61 s.", "Its runs, timed or not, include those on the perfect crystal, and the semilocal search for the defect's structures."]}}